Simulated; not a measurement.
{"material": "amorphous SiO₂/largely crystalline HfO₂ with an oxide layer of 75% In and 25% Ge", "family": "dipole layers between amorphous silica and largely crystalline hafnia", "design": {"dopant": "Ge", "codopant": "In", "share": 75}, "added_cations_1e14_per_cm2": {"Ge": 1.81, "In": 5.44}, "method": "Learned potentials made this structure. NEP89 quenched the two films, and PET-MAD relaxed them, and then, with every mass set to 25 u, melted the middle of the stack at 5000 K, held it at 3200 K for 4.5 ps, cooled it to 1400 K in 9 ps and then to 100 K, and relaxed it. r²SCAN at 500 eV (PAW, Γ point, dipole correction) then relaxed it for up to 12 steps, towards 0.12 eV/Å. Atoms tagged 0 stayed where the potentials put them, and those tagged 2 moved as one body. The undoped stacks' and crystalline oxides' values were calculated beforehand in the DFT code, with the same PAW files. A threshold shift is the vacuum step of a blank, which is the same stack with a layer of HfO₂, less this stack's.", "check_against_measurements": "This method missed its check: for six elements, differences between mean shifts were 0.32 V off, where 0.25 was allowed and predicting no change gives 0.44. That supports a large change's direction, and not its size. The other quantities are unchecked. No measured shift was compared for Ge. No measured shift was compared for In.", "limits": "There is no silicon channel, gate metal or fixed charge, and the layer was put at the interface by hand. The potentials have no explicit long-range electrostatics. PET-MAD's energies favour large dipoles more than r²SCAN's do, so it probably exaggerates differences between layers. The slab's free faces can set its gap. The melt's height is fixed by an assumed volume for each oxide, which the added thickness mostly repeats.", "note": "This is one small glass. Its step scatters from glass to glass by 0.6 to 1.2 V, depending on the layer, so only the mean of many is a prediction. A state's shares are as the DFT code divides it among the atoms, and another division would give other shares.", "zero_of_the_shifts": "The blank only adds HfO₂ to HfO₂, which should shift nothing, yet its vacuum step lies 0.26 ± 0.05 V from that of the stack with no layer, for an unknown cause. So the zero of these shifts is unsure by about that much, and those from the blank were mostly more negative than the measured ones. This layer's mean shift is negative from the blank and positive from the stack with no layer, so the calculation doesn't show which way it moves a threshold.", "threshold_shift_of_all_cells_V": {"mean": -0.143, "standard_error": 0.076, "cells": 127, "mean_from_the_stack_with_no_layer": 0.118}, "r2SCAN": {"vacuum_step_hafnia_less_silica_eV": -1.925, "slab_gap_eV": 3.53, "highest_filled_state_shares": {"Si": 0.01, "O": 0.96, "Hf": 0.02, "In": 0.01, "Ge": 0.0}, "lowest_empty_state_shares": {"Si": 0.03, "O": 0.58, "Hf": 0.09, "In": 0.26, "Ge": 0.04}, "threshold_shift_V": 0.008, "largest_force_left_eV_per_angstrom": 0.083, "dopants": {"Ge": {"effective_coordination_number": 4.38, "oxygen_bond_angstrom": 1.784, "share_of_its_oxygens_on_Si": 0.11, "share_of_its_oxygens_on_Hf": 0.78}, "In": {"effective_coordination_number": 4.68, "oxygen_bond_angstrom": 2.102, "share_of_its_oxygens_on_Si": 0.33, "share_of_its_oxygens_on_Hf": 0.67}}, "Si_O_Si_bridges": 43, "oxygens_on_one_Si": 10, "O_O_bonds": 0}, "structure_from_the_learned_potentials": {"cell_angstrom": [10.5, 10.5, 29.0], "elements": "Si Si O O Si O Si O O O O O Si O O O Si O O O O Si O O Si O O O O O Si O O O O O O Si O O Si O O O Si O O O O O O Si O Si O O O Si O Si Si O Si Si Si Si Si O Si O Si O O O O Hf O Hf O O Hf O O Hf Hf Hf O Hf Hf O Hf O O O O O O O O Hf Hf O O O Hf Hf O Hf O O O O O Hf O O Hf Hf O O O Hf O O O O O Hf O O O Hf Hf O O O O Hf Hf Hf O O O O O O O O In O O In O Ge O Ge O In In In O O In O O", "tags": "111011001010100101001111001110011000111011100111001000000111101000000110222122221111121121111222212122212212221121122211112111211122212211212121111111111111111111111", "positions_angstrom": [[0.783, 7.592, 10.292], [10.414, 4.849, 11.1], [9.695, 7.852, 9.91], [8.092, 8.083, 7.78], [0.093, 2.436, 9.09], [6.384, 8.89, 12.971], [3.524, 4.917, 7.805], [3.116, 3.634, 6.861], [0.705, 5.948, 10.139], [4.098, 6.416, 5.314], [4.131, 3.29, 11.388], [0.769, 2.7, 5.884], [9.603, 8.68, 14.438], [2.774, 8.664, 6.283], [2.64, 6.227, 7.446], [7.61, 1.601, 9.766], [5.498, 5.743, 5.946], [0.164, 3.464, 10.308], [1.29, 6.825, 5.358], [4.812, 10.078, 5.878], [3.819, 8.587, 10.799], [4.474, 4.777, 10.664], [0.52, 4.857, 12.558], [3.153, 0.649, 10.556], [6.309, 0.128, 6.072], [5.06, 5.32, 7.452], [3.571, 7.732, 13.457], [2.575, 5.281, 14.454], [3.536, 4.652, 9.37], [6.863, 2.955, 7.515], [2.055, 2.389, 6.84], [5.141, 1.982, 9.316], [1.591, 7.628, 11.728], [10.346, 6.828, 7.699], [1.585, 2.335, 8.399], [8.13, 5.674, 8.793], [1.614, 8.831, 9.527], [8.676, 0.866, 10.736], [5.427, 1.023, 11.832], [6.619, 6.899, 5.89], [8.689, 2.062, 13.713], [10.038, 1.044, 9.798], [7.294, 7.257, 11.018], [3.594, 10.123, 8.313], [2.75, 7.057, 6.052], [8.77, 5.069, 11.194], [6.075, 4.973, 10.458], [8.18, 9.857, 11.139], [6.418, 1.572, 5.312], [9.166, 7.465, 5.458], [8.841, 1.677, 12.134], [3.431, 10.082, 6.706], [10.021, 4.987, 5.947], [7.791, 7.989, 6.172], [2.642, 0.963, 6.342], [6.151, 4.342, 5.338], [6.517, 0.387, 7.657], [3.205, 7.491, 11.882], [8.826, 8.071, 13.086], [3.027, 9.669, 9.798], [4.458, 1.659, 10.762], [9.66, 3.036, 7.868], [7.532, 5.734, 10.404], [9.029, 7.041, 8.619], [10.364, 6.546, 6.088], [6.956, 3.012, 5.882], [6.589, 1.735, 8.542], [8.534, 3.008, 5.485], [9.867, 3.431, 6.293], [8.549, 3.692, 14.046], [7.7, 8.544, 12.005], [7.341, 9.453, 5.619], [5.98, 7.377, 23.681], [8.372, 9.126, 21.674], [3.173, 0.376, 23.629], [8.395, 5.58, 19.54], [5.651, 2.127, 21.87], [9.789, 0.373, 22.16], [5.98, 0.377, 23.682], [3.123, 9.128, 21.672], [0.273, 7.391, 17.314], [10.185, 2.139, 18.088], [9.665, 4.0, 20.003], [3.363, 2.053, 19.474], [6.61, 3.732, 14.904], [7.124, 9.126, 23.259], [1.429, 6.02, 18.533], [7.394, 9.772, 16.703], [4.538, 7.377, 22.155], [9.46, 9.118, 17.785], [3.019, 9.254, 19.56], [7.187, 3.751, 19.382], [7.698, 0.498, 18.345], [5.651, 5.626, 21.869], [3.122, 2.128, 21.672], [0.731, 0.373, 23.685], [3.122, 5.63, 21.673], [1.923, 0.618, 19.386], [8.421, 3.877, 23.634], [0.386, 4.109, 18.132], [1.876, 5.624, 23.26], [5.98, 3.878, 23.683], [0.401, 9.125, 21.872], [4.342, 0.326, 20.084], [7.125, 5.626, 23.26], [1.876, 2.124, 23.26], [6.28, 3.892, 16.845], [7.125, 2.125, 23.26], [0.73, 3.874, 23.688], [3.171, 3.876, 23.628], [6.565, 6.064, 18.764], [3.988, 7.391, 19.875], [8.372, 2.128, 21.675], [5.314, 7.442, 17.719], [0.45, 9.386, 13.932], [3.172, 7.377, 23.631], [9.788, 7.374, 22.16], [4.539, 3.877, 22.156], [1.624, 0.331, 16.568], [1.834, 2.524, 13.694], [4.559, 3.862, 19.874], [3.034, 5.489, 19.491], [0.4, 5.624, 21.873], [2.051, 3.639, 19.268], [9.649, 0.278, 20.046], [9.221, 7.416, 20.023], [0.4, 2.125, 21.875], [3.744, 0.228, 16.546], [4.328, 5.498, 17.956], [0.665, 4.212, 16.272], [0.732, 7.374, 23.684], [1.877, 9.123, 23.259], [9.788, 3.874, 22.161], [6.118, 5.394, 14.048], [8.421, 7.377, 23.634], [8.421, 0.375, 23.632], [1.296, 8.77, 18.644], [8.349, 9.227, 19.549], [4.54, 0.378, 22.157], [0.394, 0.218, 18.152], [5.65, 9.127, 21.869], [6.755, 7.873, 16.298], [8.372, 5.628, 21.675], [4.479, 7.133, 15.8], [3.845, 5.974, 11.576], [9.815, 7.507, 15.544], [4.99, 2.755, 14.316], [5.711, 10.499, 15.912], [0.321, 3.898, 14.333], [8.576, 9.76, 15.147], [6.679, 8.701, 18.637], [6.013, 7.381, 14.364], [3.474, 0.217, 14.56], [5.792, 4.419, 18.45], [3.969, 1.844, 17.629], [2.944, 6.881, 14.975], [1.87, 7.563, 16.123], [1.338, 0.633, 14.4], [3.429, 3.714, 13.491], [5.454, 0.601, 13.814], [7.252, 1.643, 14.327], [4.023, 9.119, 17.787], [8.479, 2.112, 19.421], [10.016, 1.735, 14.547], [9.501, 5.719, 17.9]]}, "structure_after_r2SCAN": {"cell_angstrom": [10.5, 10.5, 29.0], "elements": "Si Si O O Si O Si O O O O O Si O O O Si O O O O Si O O Si O O O O O Si O O O O O O Si O O Si O O O Si O O O O O O Si O Si O O O Si O Si Si O Si Si Si Si Si O Si O Si O O O O Hf O Hf O O Hf O O Hf Hf Hf O Hf Hf O Hf O O O O O O O O Hf Hf O O O Hf Hf O Hf O O O O O Hf O O Hf Hf O O O Hf O O O O O Hf O O O Hf Hf O O O O Hf Hf Hf O O O O O O O O In O O In O Ge O Ge O In In In O O In O O", "tags": "111011001010100101001111001110011000111011100111001000000111101000000110222122221111121121111222212122212212221121122211112111211122212211212121111111111111111111111", "positions_angstrom": [[0.827, 7.497, 10.216], [10.423, 4.796, 11.018], [9.723, 7.801, 9.922], [8.092, 8.083, 7.78], [0.093, 2.394, 9.054], [6.553, 8.807, 12.814], [3.524, 4.917, 7.805], [3.116, 3.634, 6.861], [0.686, 5.858, 10.003], [4.098, 6.416, 5.314], [4.201, 3.19, 11.332], [0.769, 2.7, 5.884], [9.845, 8.487, 14.071], [2.774, 8.664, 6.283], [2.64, 6.227, 7.446], [7.635, 1.616, 9.745], [5.498, 5.743, 5.946], [0.134, 3.351, 10.328], [1.29, 6.825, 5.358], [4.812, 10.078, 5.878], [3.884, 8.532, 10.666], [4.532, 4.664, 10.596], [0.567, 4.898, 12.453], [3.148, 0.595, 10.555], [6.309, 0.128, 6.072], [5.06, 5.32, 7.452], [3.727, 7.698, 13.273], [2.819, 5.165, 14.185], [3.531, 4.572, 9.35], [6.863, 2.955, 7.515], [2.055, 2.389, 6.84], [5.115, 1.971, 9.232], [1.706, 7.451, 11.598], [10.346, 6.828, 7.699], [1.585, 2.335, 8.399], [8.13, 5.674, 8.793], [1.617, 8.789, 9.492], [8.726, 0.758, 10.578], [5.551, 0.904, 11.605], [6.619, 6.899, 5.89], [8.913, 1.798, 13.587], [10.054, 0.943, 9.62], [7.261, 7.158, 10.894], [3.594, 10.123, 8.313], [2.75, 7.057, 6.052], [8.782, 4.996, 11.153], [6.131, 4.805, 10.373], [8.188, 9.752, 10.891], [6.418, 1.572, 5.312], [9.166, 7.465, 5.458], [9.02, 1.43, 12.015], [3.431, 10.082, 6.706], [10.021, 4.987, 5.947], [7.791, 7.989, 6.172], [2.642, 0.963, 6.342], [6.151, 4.342, 5.338], [6.517, 0.387, 7.657], [3.319, 7.404, 11.727], [8.982, 7.897, 12.768], [3.028, 9.63, 9.764], [4.476, 1.589, 10.68], [9.66, 3.036, 7.868], [7.541, 5.626, 10.35], [9.029, 7.041, 8.619], [10.364, 6.546, 6.088], [6.956, 3.012, 5.882], [6.589, 1.735, 8.542], [8.534, 3.008, 5.485], [9.867, 3.431, 6.293], [8.79, 3.442, 13.86], [7.806, 8.443, 11.78], [7.341, 9.453, 5.619], [6.277, 7.187, 23.273], [8.669, 8.936, 21.266], [3.469, 0.186, 23.221], [8.693, 5.393, 19.141], [5.948, 1.937, 21.462], [10.086, 0.183, 21.752], [6.276, 0.187, 23.274], [3.42, 8.938, 21.264], [0.512, 7.214, 16.971], [10.454, 1.96, 17.716], [9.959, 3.82, 19.613], [3.661, 1.858, 19.057], [6.845, 3.533, 14.621], [7.42, 8.936, 22.851], [1.71, 5.848, 18.167], [7.651, 9.579, 16.329], [4.835, 7.187, 21.747], [9.714, 8.93, 17.38], [3.263, 9.08, 19.173], [7.488, 3.578, 19.035], [7.986, 0.319, 17.949], [5.948, 5.436, 21.461], [3.419, 1.938, 21.264], [1.027, 0.183, 23.277], [3.419, 5.44, 21.265], [2.209, 0.446, 18.958], [8.717, 3.688, 23.226], [0.693, 3.911, 17.778], [2.172, 5.434, 22.852], [6.276, 3.688, 23.275], [0.697, 8.935, 21.464], [4.624, 0.143, 19.681], [7.422, 5.436, 22.852], [2.172, 1.934, 22.852], [6.591, 3.721, 16.546], [7.421, 1.936, 22.852], [1.027, 3.685, 23.28], [3.467, 3.686, 23.22], [6.841, 5.893, 18.454], [4.282, 7.211, 19.481], [8.669, 1.938, 21.267], [5.58, 7.276, 17.41], [0.655, 9.215, 13.507], [3.469, 7.187, 23.223], [10.084, 7.184, 21.752], [4.836, 3.688, 21.748], [1.85, 0.105, 16.173], [1.988, 2.366, 13.325], [4.861, 3.659, 19.489], [3.313, 5.31, 19.096], [0.697, 5.434, 21.465], [2.355, 3.458, 18.895], [9.928, 0.086, 19.648], [9.532, 7.226, 19.603], [0.696, 1.935, 21.467], [3.952, 0.016, 16.159], [4.616, 5.308, 17.586], [1.068, 3.952, 15.944], [1.028, 7.184, 23.276], [2.173, 8.933, 22.851], [10.084, 3.684, 21.753], [6.34, 5.186, 13.731], [8.718, 7.187, 23.226], [8.718, 0.185, 23.224], [1.514, 8.602, 18.318], [8.636, 9.037, 19.158], [4.836, 0.188, 21.749], [0.65, 0.037, 17.754], [5.947, 8.937, 21.461], [7.075, 7.644, 15.992], [8.669, 5.439, 21.267], [4.758, 6.954, 15.514], [4.001, 5.927, 11.456], [10.097, 7.315, 15.167], [5.229, 2.508, 14.146], [5.9, 10.173, 15.578], [0.496, 3.698, 14.056], [8.825, 9.568, 14.773], [6.946, 8.547, 18.28], [6.298, 7.167, 14.088], [3.678, 0.073, 14.189], [6.076, 4.253, 18.129], [4.207, 1.653, 17.203], [3.201, 6.746, 14.719], [2.132, 7.458, 15.846], [1.566, 0.444, 14.004], [3.641, 3.484, 13.462], [5.706, 0.347, 13.528], [7.469, 1.404, 14.19], [4.246, 8.922, 17.426], [8.748, 1.929, 19.018], [10.257, 1.492, 14.392], [9.787, 5.496, 17.488]]}, "run_times": ["melt and quench of 2 cells with the learned potential PET-MAD, 64 runs (165 atoms): 2,403 to 6,592 s each on 4 vCPUs (AMD EPYC, Intel Xeon).", "r²SCAN relaxation, 128 runs (165 atoms): 144 to 1,420 s each on 16 vCPUs (AMD EPYC, Intel Xeon).", "HSE06 single point, 4 runs (165 atoms): 436 to 690 s each on 16 vCPUs (AMD EPYC, Intel Xeon)."]}